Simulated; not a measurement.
{"material": "amorphous SiO₂/largely crystalline HfO₂ with an oxide layer of 75% Zr and 25% Mg", "family": "dipole layers between amorphous silica and largely crystalline hafnia", "design": {"dopant": "Mg", "codopant": "Zr", "share": 75}, "added_cations_1e14_per_cm2": {"Mg": 1.81, "Zr": 5.44}, "method": "Learned potentials made this structure. NEP89 quenched the two films, and PET-MAD relaxed them, and then, with every mass set to 25 u, melted the middle of the stack at 5000 K, held it at 3200 K for 4.5 ps, cooled it to 1400 K in 9 ps and then to 100 K, and relaxed it. r²SCAN at 500 eV (PAW, Γ point, dipole correction) then relaxed it for up to 12 steps, towards 0.12 eV/Å. Atoms tagged 0 stayed where the potentials put them, and those tagged 2 moved as one body. The undoped stacks' and crystalline oxides' values were calculated beforehand in the DFT code, with the same PAW files. A threshold shift is the vacuum step of a blank, which is the same stack with a layer of HfO₂, less this stack's.", "check_against_measurements": "This method missed its check: for six elements, differences between mean shifts were 0.32 V off, where 0.25 was allowed and predicting no change gives 0.44. That supports a large change's direction, and not its size. The other quantities are unchecked. No measured shift was compared for Zr.", "limits": "There is no silicon channel, gate metal or fixed charge, and the layer was put at the interface by hand. The potentials have no explicit long-range electrostatics. PET-MAD's energies favour large dipoles more than r²SCAN's do, so it probably exaggerates differences between layers. The slab's free faces can set its gap. The melt's height is fixed by an assumed volume for each oxide, which the added thickness mostly repeats.", "note": "This is one small glass. Its step scatters from glass to glass by 0.6 to 1.2 V, depending on the layer, so only the mean of many is a prediction. A state's shares are as the DFT code divides it among the atoms, and another division would give other shares.", "zero_of_the_shifts": "The blank only adds HfO₂ to HfO₂, which should shift nothing, yet its vacuum step lies 0.26 ± 0.05 V from that of the stack with no layer, for an unknown cause. So the zero of these shifts is unsure by about that much, and those from the blank were mostly more negative than the measured ones. This layer's mean shift is negative from the blank and positive from the stack with no layer, so the calculation doesn't show which way it moves a threshold.", "threshold_shift_of_all_cells_V": {"mean": -0.092, "standard_error": 0.061, "cells": 128, "mean_from_the_stack_with_no_layer": 0.173}, "r2SCAN": {"vacuum_step_hafnia_less_silica_eV": -2.086, "slab_gap_eV": 3.558, "highest_filled_state_shares": {"O": 0.95, "Si": 0.03, "Hf": 0.0, "Zr": 0.0, "Mg": 0.02}, "lowest_empty_state_shares": {"O": 0.38, "Si": 0.01, "Hf": 0.21, "Zr": 0.4, "Mg": 0.0}, "threshold_shift_V": 0.671, "largest_force_left_eV_per_angstrom": 0.091, "dopants": {"Mg": {"effective_coordination_number": 3.13, "oxygen_bond_angstrom": 1.931, "share_of_its_oxygens_on_Si": 0.83, "share_of_its_oxygens_on_Hf": 0.33}, "Zr": {"effective_coordination_number": 5.55, "oxygen_bond_angstrom": 2.095, "share_of_its_oxygens_on_Si": 0.31, "share_of_its_oxygens_on_Hf": 0.72}}, "Si_O_Si_bridges": 41, "oxygens_on_one_Si": 14, "O_O_bonds": 0}, "structure_from_the_learned_potentials": {"cell_angstrom": [10.5, 10.5, 29.0], "elements": "O O O O O Si Si O Si Si Si O Si Si O O O Si O Si Si O O Si Si Si O O O O O Si O O O O O O O O Si O O O Si O O O O O O O O Si O O O Si Si O Si Si Si O Si O Si O O O O O Hf O O O Hf O Hf O O O O O O O Hf O O O Hf Hf O O O O Hf O O O O O O Hf Hf O Hf O Hf O O Hf O O Hf Hf O O Hf O Hf O Hf O Hf O Hf O O Hf O Hf O O Hf O O O O O O O Hf Hf O Zr Mg Zr O O O O O Mg O Zr Zr O Zr O Zr O O O O O", "tags": "1010110000001111001011010011000100110011101000010101110010110100101101102112222212121122122122212121111111122221112221122112111222121212212112111111111111111111111111", "positions_angstrom": [[9.656, 6.294, 15.11], [6.463, 9.793, 5.351], [8.166, 5.318, 12.467], [7.145, 3.904, 5.732], [5.227, 2.563, 13.532], [9.476, 0.8, 9.164], [5.062, 9.721, 6.189], [4.737, 3.018, 6.275], [2.286, 0.317, 6.268], [1.471, 7.931, 7.538], [6.609, 5.971, 8.624], [3.157, 4.156, 8.005], [2.312, 5.335, 12.098], [0.73, 6.172, 14.666], [1.427, 8.253, 9.167], [3.269, 4.04, 12.378], [5.326, 6.929, 8.25], [5.747, 4.28, 6.466], [8.009, 8.315, 14.148], [3.699, 2.698, 7.465], [1.472, 9.668, 9.975], [3.7, 4.411, 14.851], [3.79, 0.089, 5.632], [4.446, 3.97, 13.496], [8.681, 3.822, 6.3], [6.807, 9.943, 8.618], [10.432, 10.224, 9.968], [3.189, 6.7, 12.279], [4.597, 8.189, 6.079], [6.177, 4.528, 8.017], [0.676, 4.201, 8.644], [3.403, 1.465, 9.756], [8.748, 3.639, 7.92], [8.982, 10.395, 5.412], [1.103, 5.422, 13.226], [6.85, 5.839, 10.212], [1.889, 9.407, 6.98], [8.011, 6.479, 7.903], [9.839, 2.218, 9.844], [7.855, 0.64, 9.162], [2.124, 4.132, 9.308], [4.516, 2.015, 8.684], [5.315, 5.386, 13.234], [9.978, 0.842, 7.628], [9.97, 1.032, 6.012], [5.452, 10.163, 7.728], [8.366, 7.775, 5.589], [2.39, 2.699, 10.029], [2.732, 6.909, 7.285], [2.52, 0.2, 9.269], [0.962, 0.732, 5.404], [5.694, 7.712, 12.688], [4.066, 1.021, 11.186], [1.297, 0.848, 14.572], [9.45, 2.54, 5.653], [2.49, 1.681, 7.142], [4.077, 7.281, 14.756], [7.912, 9.303, 5.93], [4.433, 6.863, 13.27], [6.345, 9.246, 9.968], [9.066, 6.73, 6.644], [7.764, 4.709, 11.015], [4.341, 6.862, 6.94], [4.889, 5.607, 6.035], [3.149, 0.162, 12.298], [9.337, 5.275, 5.962], [9.742, 3.682, 9.173], [4.385, 10.138, 13.222], [0.046, 7.358, 6.974], [2.038, 5.243, 10.502], [9.206, 4.707, 10.265], [7.828, 9.237, 7.564], [9.588, 9.351, 22.109], [1.53, 5.87, 19.348], [4.047, 7.552, 17.858], [0.2, 0.601, 21.83], [6.919, 7.601, 23.2], [5.768, 2.351, 23.639], [4.328, 2.349, 22.12], [2.96, 9.343, 23.582], [9.311, 9.279, 19.77], [0.516, 5.852, 23.645], [4.36, 2.163, 16.289], [5.768, 5.854, 23.639], [9.165, 9.321, 16.28], [9.302, 2.416, 20.02], [6.92, 4.102, 23.205], [2.958, 5.846, 23.593], [4.034, 9.201, 19.947], [0.201, 4.1, 21.833], [9.585, 2.352, 22.112], [2.653, 7.643, 19.424], [2.922, 0.6, 21.634], [5.448, 4.099, 21.824], [2.959, 2.342, 23.598], [6.422, 0.651, 17.958], [9.586, 5.852, 22.108], [4.114, 2.565, 19.945], [0.516, 2.349, 23.649], [6.752, 5.896, 19.761], [6.81, 2.375, 19.726], [9.198, 0.776, 18.045], [7.014, 3.333, 11.114], [0.031, 2.276, 18.456], [7.176, 6.542, 13.539], [6.794, 9.288, 19.664], [7.824, 0.598, 19.491], [5.449, 7.598, 21.814], [4.331, 5.847, 22.119], [2.926, 7.587, 21.634], [8.207, 2.355, 23.577], [8.028, 7.534, 19.513], [3.911, 4.248, 17.891], [4.063, 5.846, 19.923], [1.668, 7.597, 23.219], [1.666, 4.096, 23.225], [8.176, 4.101, 21.62], [2.118, 10.179, 15.362], [5.381, 5.865, 18.296], [8.176, 0.605, 21.62], [6.916, 0.602, 23.203], [9.295, 5.81, 19.962], [2.503, 0.489, 19.594], [8.207, 9.352, 23.57], [2.697, 4.07, 19.57], [9.391, 4.068, 17.969], [5.285, 2.353, 18.269], [2.923, 4.089, 21.641], [0.517, 9.349, 23.646], [4.333, 9.348, 22.111], [9.434, 7.258, 17.9], [1.668, 0.597, 23.221], [1.516, 2.304, 19.893], [0.204, 7.602, 21.825], [7.934, 4.135, 19.498], [5.768, 9.351, 23.633], [8.208, 5.855, 23.572], [4.682, 9.592, 16.197], [8.178, 7.599, 21.618], [7.335, 0.218, 12.658], [6.445, 4.14, 17.97], [5.446, 0.601, 21.818], [0.224, 5.61, 17.852], [8.404, 10.296, 14.328], [6.94, 6.176, 15.413], [5.017, 0.708, 15.017], [6.112, 9.403, 11.822], [10.427, 9.457, 18.006], [10.248, 0.542, 14.232], [2.172, 9.612, 11.487], [1.409, 3.754, 17.912], [3.981, 0.596, 18.327], [1.456, 9.256, 19.721], [6.457, 1.888, 12.097], [2.192, 1.102, 13.207], [2.701, 3.521, 16.223], [2.833, 8.38, 15.904], [1.426, 2.218, 15.451], [8.302, 7.471, 16.138], [1.172, 0.604, 17.98], [5.272, 9.439, 18.236], [6.925, 0.693, 15.265], [6.76, 7.532, 17.766], [1.499, 7.987, 17.533], [1.41, 7.617, 14.703], [1.278, 5.322, 16.014]]}, "structure_after_r2SCAN": {"cell_angstrom": [10.5, 10.5, 29.0], "elements": "O O O O O Si Si O Si Si Si O Si Si O O O Si O Si Si O O Si Si Si O O O O O Si O O O O O O O O Si O O O Si O O O O O O O O Si O O O Si Si O Si Si Si O Si O Si O O O O O Hf O O O Hf O Hf O O O O O O O Hf O O O Hf Hf O O O O Hf O O O O O O Hf Hf O Hf O Hf O O Hf O O Hf Hf O O Hf O Hf O Hf O Hf O Hf O O Hf O Hf O O Hf O O O O O O O Hf Hf O Zr Mg Zr O O O O O Mg O Zr Zr O Zr O Zr O O O O O", "tags": "1010110000001111001011010011000100110011101000010101110010110100101101102112222212121122122122212121111111122221112221122112111222121212212112111111111111111111111111", "positions_angstrom": [[9.945, 6.144, 15.468], [6.463, 9.793, 5.351], [8.277, 5.356, 12.432], [7.145, 3.904, 5.732], [5.317, 2.494, 13.439], [9.472, 0.801, 9.16], [5.062, 9.721, 6.189], [4.737, 3.018, 6.275], [2.286, 0.317, 6.268], [1.471, 7.931, 7.538], [6.609, 5.971, 8.624], [3.157, 4.156, 8.005], [2.332, 5.254, 12.077], [0.909, 6.103, 14.653], [1.409, 8.243, 9.164], [3.317, 3.971, 12.319], [5.326, 6.929, 8.25], [5.747, 4.28, 6.466], [8.115, 8.179, 14.095], [3.699, 2.698, 7.465], [1.454, 9.655, 9.966], [3.816, 4.298, 14.78], [3.79, 0.089, 5.632], [4.52, 3.895, 13.404], [8.681, 3.822, 6.3], [6.807, 9.943, 8.618], [10.417, 10.223, 9.97], [3.179, 6.631, 12.28], [4.597, 8.189, 6.079], [6.177, 4.528, 8.017], [0.676, 4.201, 8.644], [3.393, 1.444, 9.737], [8.748, 3.639, 7.92], [8.982, 10.395, 5.412], [1.131, 5.304, 13.222], [6.866, 5.84, 10.214], [1.889, 9.407, 6.98], [8.011, 6.479, 7.903], [9.831, 2.221, 9.849], [7.85, 0.644, 9.174], [2.123, 4.111, 9.293], [4.516, 2.015, 8.684], [5.348, 5.336, 13.142], [9.978, 0.842, 7.628], [9.97, 1.032, 6.012], [5.452, 10.163, 7.728], [8.366, 7.775, 5.589], [2.379, 2.676, 10.01], [2.732, 6.909, 7.285], [2.503, 0.182, 9.256], [0.962, 0.732, 5.404], [5.663, 7.692, 12.655], [4.053, 0.98, 11.158], [1.282, 0.827, 14.503], [9.45, 2.54, 5.653], [2.49, 1.681, 7.142], [4.12, 7.177, 14.747], [7.912, 9.303, 5.93], [4.438, 6.803, 13.24], [6.337, 9.249, 9.962], [9.066, 6.73, 6.644], [7.828, 4.74, 10.992], [4.341, 6.862, 6.94], [4.889, 5.607, 6.035], [3.131, 0.138, 12.267], [9.337, 5.275, 5.962], [9.75, 3.678, 9.16], [4.355, 10.078, 13.184], [0.046, 7.358, 6.974], [2.04, 5.21, 10.493], [9.247, 4.745, 10.225], [7.828, 9.237, 7.564], [9.48, 9.304, 22.016], [1.465, 5.838, 19.147], [4.031, 7.516, 17.773], [0.093, 0.554, 21.736], [6.812, 7.554, 23.107], [5.66, 2.304, 23.546], [4.221, 2.302, 22.026], [2.852, 9.295, 23.488], [9.234, 9.251, 19.708], [0.408, 5.804, 23.552], [4.427, 2.078, 16.19], [5.661, 5.807, 23.546], [9.182, 9.244, 16.193], [9.232, 2.378, 19.91], [6.813, 4.054, 23.112], [2.851, 5.799, 23.5], [3.947, 9.173, 19.852], [0.094, 4.052, 21.739], [9.478, 2.304, 22.019], [2.584, 7.591, 19.304], [2.815, 0.552, 21.541], [5.341, 4.052, 21.73], [2.852, 2.294, 23.505], [6.378, 0.608, 17.878], [9.479, 5.804, 22.015], [4.018, 2.5, 19.861], [0.409, 2.301, 23.556], [6.656, 5.863, 19.682], [6.751, 2.33, 19.645], [9.158, 0.713, 17.956], [7.107, 3.352, 11.131], [-0.023, 2.245, 18.343], [7.167, 6.507, 13.441], [6.723, 9.221, 19.543], [7.772, 0.54, 19.391], [5.342, 7.55, 21.721], [4.224, 5.8, 22.026], [2.818, 7.54, 21.54], [8.1, 2.308, 23.484], [7.982, 7.473, 19.429], [3.889, 4.155, 17.827], [3.969, 5.797, 19.828], [1.561, 7.549, 23.125], [1.559, 4.049, 23.132], [8.068, 4.054, 21.527], [2.035, 10.123, 15.29], [5.33, 5.812, 18.217], [8.068, 0.558, 21.527], [6.809, 0.555, 23.109], [9.161, 5.759, 19.933], [2.446, 0.456, 19.495], [8.1, 9.305, 23.477], [2.607, 4.039, 19.465], [9.372, 4.067, 17.87], [5.254, 2.311, 18.217], [2.816, 4.042, 21.548], [0.41, 9.302, 23.553], [4.225, 9.3, 22.018], [9.438, 7.222, 17.893], [1.561, 0.55, 23.127], [1.431, 2.281, 19.792], [0.096, 7.555, 21.731], [7.898, 4.106, 19.398], [5.661, 9.304, 23.539], [8.1, 5.808, 23.479], [4.669, 9.572, 16.087], [8.071, 7.552, 21.524], [7.278, 0.13, 12.675], [6.416, 4.101, 17.886], [5.339, 0.554, 21.724], [0.247, 5.551, 17.536], [8.459, 10.187, 14.279], [7.127, 6.017, 15.286], [5.144, 0.67, 14.916], [5.988, 9.4, 11.794], [10.401, 9.411, 17.945], [10.24, 0.529, 14.12], [2.142, 9.587, 11.479], [1.374, 3.691, 17.761], [3.928, 0.563, 18.229], [1.383, 9.204, 19.617], [6.592, 1.845, 12.023], [2.201, 1.107, 13.164], [2.769, 3.425, 16.134], [2.836, 8.362, 15.798], [1.404, 2.18, 15.4], [8.326, 7.381, 16.112], [1.131, 0.568, 17.899], [5.206, 9.412, 18.145], [7.034, 0.591, 15.272], [6.764, 7.434, 17.633], [1.5, 7.977, 17.398], [1.448, 7.594, 14.537], [1.639, 5.312, 15.928]]}, "run_times": ["melt and quench of 2 cells with the learned potential PET-MAD, 64 runs (166 atoms): 2,265 to 5,915 s each on 4 vCPUs (AMD EPYC, Intel Xeon).", "r²SCAN relaxation, 128 runs (166 atoms): 116 to 1,186 s each on 16 vCPUs (AMD EPYC, Intel Xeon).", "HSE06 single point, 4 runs (166 atoms): 663 to 795 s each on 16 vCPUs (AMD EPYC, Intel Xeon)."]}